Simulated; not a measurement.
{"formula": "Hf3TiN4", "space_group": "Pm-3m", "property": "phonon-limited electrical resistivity", "method": {"name": "An attempt at harmonic phonons and their coupling to each spin's electrons by linear response in PBEsol, without spin–orbit coupling", "program": "dft", "known_error": "It leaves out magnons and disorder of the spins, and in our tests it gave 0.24 to 0.79 times the measured resistivities of seven magnets that are ordered at 300 K, and Fe's current a polarisation of 21%, against 77% measured in a film (arXiv:2412.20531)."}, "notes": ["It's in PBEsol since the DFT code's linear response in r²SCAN doesn't take magnets."], "caution": "The crystal's structure or ground state is in some doubt; see the notes after the results.", "values": {"resistivity_300K_microohm_cm": null}, "structure": {"cell": {"a": 4.469}, "sites": [["Hf", "3c", 0, 0.5, 0.5], ["Ti", "1a", 0, 0, 0], ["N", "1b", 0.5, 0.5, 0.5], ["N", "3d", 0.5, 0, 0]], "relaxed_in": "r²SCAN", "starting_structure": "an ordered model of a disordered alloy, made by putting other elements into a structure from the Materials Project or the Crystallography Open Database and relaxing it with the learned potential PET-OMat"}, "ground_state": {"method": "r²SCAN", "program": "dft", "energy_above_hull_meV_per_atom": 42, "magnetic_order": "antiferromagnetic"}, "notes_on_the_results": {"notes": ["No value is given. PBEsol loses its moments, so the response would be of another state than the ground state's. Either state may be the real one.", "The remaining notes are on the crystal's structure and ground state.", "Only some starts reach its moments, and DFT often gives such a metal moments that the real one lacks, so this one's may not be real.", "Relaxing the crystal in its magnetic order failed or led to another order, so its structure is not its own minimum."]}, "run_times": {"this_property": ["PBEsol single point, 3 runs (16 atoms): from 15 s (504 k-points) to 33 s (504 k-points, spin-polarised) on 4 vCPUs (AMD EPYC), summing to 64 s.", "PBEsol relaxation (16 atoms, 216 k-points, spin-polarised, 5 steps): 12 s on 16 vCPUs (AMD EPYC).", "Together these used 7.5 vCPU-minutes."]}}